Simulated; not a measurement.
{"series": "The La–Te system: Hall coefficients", "what_changes": "the structure, and the share of Te where the formulas differ", "about": "These values are gathered from the members' own records, and the series may have further members that aren't given here. A pair of members is compared in the methods that have both. The methods disagree on it if two put it in opposite orders, each by more than any stated margin, and it's otherwise too close to tell if one is within that margin. Signs are counted likewise. A percentage is null where the mean size is within the margin. Agreement between methods doesn't show that they're right.", "quantities": [{"quantity": "the mean weak-field Hall coefficient at 295 K, for equal mean free paths, in 1e-10 m³/C", "methods_and_checks": ["Plane-wave PAW DFT, on perfect crystals at zero pressure, some of which may really be disordered, or stable only at another pressure or temperature. The main method is r²SCAN. Every method takes the main one's 0 K lattice. The transport is semiclassical, and the scattering isn't calculated: all states are assumed to have equal paths. The mean is a third of the Hall tensor's trace, and is negative for electrons. Our Hall coefficients missed their lab check, which was fixed beforehand for equal paths. In 15 nonmagnetic compounds at room temperature, two of them silicides and none an aluminide, the main method's differed from the measured ones by a median 59%, with one sign wrong, and 5 of 14 elements' signs were wrong too. For equal times the compounds' differed by 57%, with no sign wrong. With the phonons' own scattering they differed by 39%, with no sign wrong, in the 14 that gave a value. Most of the measurements are of films or were read off figures, and three doubtful ones were left out. Other studies of three of our worst misses, which we looked for only afterwards, differ from those used by up to tenfold and lie nearer to ours, so these figures may overstate our errors up to twofold."], "members": [{"member": "LaTe (Fm-3m)", "note": "Dispersion may matter to its structure, and was left out, so any weakly bound layers or chains may lie too far apart.", "r²SCAN": -3.29, "PBEsol": -3.28, "LAK": -3.36, "HSE06": -3.41, "r²SCAN with spin–orbit coupling": -3.13}, {"member": "La3Te4 (I-43d)", "note": "Dispersion may matter to its structure, and was left out, so any weakly bound layers or chains may lie too far apart. In HSE06 the program warned of a possible lower state, with a gap or unpaired spins, though true metals can get that warning too. None was searched for.", "r²SCAN": -13.4, "PBEsol": -13.3, "LAK": -13.6, "HSE06": -14.2, "r²SCAN with spin–orbit coupling": -13.2}, {"member": "LaTe2 (Pma2)", "note": "Dispersion may matter to its structure, and was left out, so any weakly bound layers or chains may lie too far apart. In r²SCAN, LAK, HSE06 and r²SCAN with spin–orbit coupling its Fermi surface is small, so a slight shift of its bands or slight doping could change these values greatly. In r²SCAN its ρλ differs 8.4-fold between directions, so a polycrystal's Hall coefficient can lie far from this mean.", "r²SCAN": -444.0, "PBEsol": -71.5, "LAK": -532.0, "HSE06": -894.0, "r²SCAN with spin–orbit coupling": -313.0}, {"member": "La2Te5 (Cmcm)", "note": "Dispersion may matter to its structure, and was left out, so any weakly bound layers or chains may lie too far apart. In HSE06 the program warned of a possible lower state, with a gap or unpaired spins, though true metals can get that warning too. None was searched for. The mean Hall coefficient's sign depends on the scattering: r²SCAN's for equal paths is the opposite of that for equal times, and so may be wrong. In r²SCAN its ρλ differs 7000-fold between directions, so a polycrystal's Hall coefficient can lie far from this mean. In r²SCAN, PBEsol, LAK, HSE06 and r²SCAN with spin–orbit coupling it conducts so poorly in some direction that the Hall components with the current or the Hall voltage along it, and so their mean, may be numerically unsure.", "r²SCAN": 5.14, "PBEsol": 3.27, "LAK": 5.13, "HSE06": 5.48, "r²SCAN with spin–orbit coupling": -8.29}, {"member": "LaTe3 (Cmcm)", "note": "Dispersion may matter to its structure, and was left out, so any weakly bound layers or chains may lie too far apart. In HSE06 the program warned of a possible lower state, with a gap or unpaired spins, though true metals can get that warning too. None was searched for. At 0 K, finer settings move r²SCAN's Hall tensor for equal times by over 5% of its largest component. In r²SCAN its ρλ differs 230-fold between directions, so a polycrystal's Hall coefficient can lie far from this mean. In r²SCAN, PBEsol, LAK, HSE06 and r²SCAN with spin–orbit coupling it conducts so poorly in some direction that the Hall components with the current or the Hall voltage along it, and so their mean, may be numerically unsure.", "r²SCAN": -3.7, "PBEsol": -2.56, "LAK": -4.42, "HSE06": -3.92, "r²SCAN with spin–orbit coupling": -7.31}], "agreement": {"margin": 0.05, "all methods": {"on_each_member's_sign": {"agree": 4, "disagree": 1}, "on_each_pair's_order": {"agree": 7, "disagree": 3}}, "PBEsol against r²SCAN": {"on_each_member's_sign": {"agree": 5, "disagree": 0}, "on_each_pair's_order": {"agree": 9, "disagree": 1}, "mean_difference": 74.4, "mean_absolute_difference_as_percent_of_the_mean_size": 80.0, "mean_absolute_difference_in_changes_between_members_as_percent_of_their_mean_size": 82.5}, "LAK against r²SCAN": {"on_each_member's_sign": {"agree": 5, "disagree": 0}, "on_each_pair's_order": {"agree": 10, "disagree": 0}, "mean_difference": -17.8, "mean_absolute_difference_as_percent_of_the_mean_size": 19.0, "mean_absolute_difference_in_changes_between_members_as_percent_of_their_mean_size": 19.4}, "HSE06 against r²SCAN": {"on_each_member's_sign": {"agree": 5, "disagree": 0}, "on_each_pair's_order": {"agree": 10, "disagree": 0}, "mean_difference": -90.2, "mean_absolute_difference_as_percent_of_the_mean_size": 96.2, "mean_absolute_difference_in_changes_between_members_as_percent_of_their_mean_size": 99.2}, "r²SCAN with spin–orbit coupling against r²SCAN": {"on_each_member's_sign": {"agree": 4, "disagree": 1}, "on_each_pair's_order": {"agree": 8, "disagree": 2}, "mean_difference": 22.9, "mean_absolute_difference_as_percent_of_the_mean_size": 31.6, "mean_absolute_difference_in_changes_between_members_as_percent_of_their_mean_size": 32.2}}}, {"quantity": "the mean weak-field Hall coefficient at 295 K, for equal relaxation times, in 1e-10 m³/C", "methods_and_checks": ["Plane-wave PAW DFT, on perfect crystals at zero pressure, some of which may really be disordered, or stable only at another pressure or temperature. The main method is r²SCAN. Every method takes the main one's 0 K lattice. The transport is semiclassical, and the scattering isn't calculated: all states are assumed to have equal times. The mean is a third of the Hall tensor's trace, and is negative for electrons. Our Hall coefficients missed their lab check, which was fixed beforehand for equal paths. In 15 nonmagnetic compounds at room temperature, two of them silicides and none an aluminide, the main method's differed from the measured ones by a median 59%, with one sign wrong, and 5 of 14 elements' signs were wrong too. For equal times the compounds' differed by 57%, with no sign wrong. With the phonons' own scattering they differed by 39%, with no sign wrong, in the 14 that gave a value. Most of the measurements are of films or were read off figures, and three doubtful ones were left out. Other studies of three of our worst misses, which we looked for only afterwards, differ from those used by up to tenfold and lie nearer to ours, so these figures may overstate our errors up to twofold."], "members": [{"member": "LaTe (Fm-3m)", "note": "Dispersion may matter to its structure, and was left out, so any weakly bound layers or chains may lie too far apart.", "r²SCAN": -3.7, "PBEsol": -3.67, "LAK": -3.68, "HSE06": -3.6, "r²SCAN with spin–orbit coupling": -3.69}, {"member": "La3Te4 (I-43d)", "note": "Dispersion may matter to its structure, and was left out, so any weakly bound layers or chains may lie too far apart. In HSE06 the program warned of a possible lower state, with a gap or unpaired spins, though true metals can get that warning too. None was searched for.", "r²SCAN": -15.9, "PBEsol": -15.8, "LAK": -15.9, "HSE06": -16.1, "r²SCAN with spin–orbit coupling": -15.5}, {"member": "LaTe2 (Pma2)", "note": "Dispersion may matter to its structure, and was left out, so any weakly bound layers or chains may lie too far apart. In r²SCAN, LAK, HSE06 and r²SCAN with spin–orbit coupling its Fermi surface is small, so a slight shift of its bands or slight doping could change these values greatly. In r²SCAN its ρλ differs 8.4-fold between directions, so a polycrystal's Hall coefficient can lie far from this mean.", "r²SCAN": -327.0, "PBEsol": -59.2, "LAK": -396.0, "HSE06": -717.0, "r²SCAN with spin–orbit coupling": -271.0}, {"member": "La2Te5 (Cmcm)", "note": "Dispersion may matter to its structure, and was left out, so any weakly bound layers or chains may lie too far apart. In HSE06 the program warned of a possible lower state, with a gap or unpaired spins, though true metals can get that warning too. None was searched for. The mean Hall coefficient's sign depends on the scattering: r²SCAN's for equal paths is the opposite of that for equal times, and so may be wrong. In r²SCAN its ρλ differs 7000-fold between directions, so a polycrystal's Hall coefficient can lie far from this mean. In r²SCAN, PBEsol, LAK, HSE06 and r²SCAN with spin–orbit coupling it conducts so poorly in some direction that the Hall components with the current or the Hall voltage along it, and so their mean, may be numerically unsure.", "r²SCAN": -10.8, "PBEsol": -13.8, "LAK": -9.79, "HSE06": -7.59, "r²SCAN with spin–orbit coupling": -18.7}, {"member": "LaTe3 (Cmcm)", "note": "Dispersion may matter to its structure, and was left out, so any weakly bound layers or chains may lie too far apart. In HSE06 the program warned of a possible lower state, with a gap or unpaired spins, though true metals can get that warning too. None was searched for. At 0 K, finer settings move r²SCAN's Hall tensor for equal times by over 5% of its largest component. In r²SCAN its ρλ differs 230-fold between directions, so a polycrystal's Hall coefficient can lie far from this mean. In r²SCAN, PBEsol, LAK, HSE06 and r²SCAN with spin–orbit coupling it conducts so poorly in some direction that the Hall components with the current or the Hall voltage along it, and so their mean, may be numerically unsure.", "r²SCAN": -5.65, "PBEsol": -2.56, "LAK": -12.3, "HSE06": -11.1, "r²SCAN with spin–orbit coupling": -10.7}], "agreement": {"margin": 0.05, "all methods": {"on_each_member's_sign": {"agree": 5, "disagree": 0}, "on_each_pair's_order": {"agree": 7, "disagree": 3}}, "PBEsol against r²SCAN": {"on_each_member's_sign": {"agree": 5, "disagree": 0}, "on_each_pair's_order": {"agree": 9, "disagree": 1}, "mean_difference": 53.6, "mean_absolute_difference_as_percent_of_the_mean_size": 75.5, "mean_absolute_difference_in_changes_between_members_as_percent_of_their_mean_size": 82.9}, "LAK against r²SCAN": {"on_each_member's_sign": {"agree": 5, "disagree": 0}, "on_each_pair's_order": {"agree": 9, "disagree": 1}, "mean_difference": -14.9, "mean_absolute_difference_as_percent_of_the_mean_size": 21.1, "mean_absolute_difference_in_changes_between_members_as_percent_of_their_mean_size": 22.3}, "HSE06 against r²SCAN": {"on_each_member's_sign": {"agree": 5, "disagree": 0}, "on_each_pair's_order": {"agree": 9, "disagree": 1}, "mean_difference": -78.5, "mean_absolute_difference_as_percent_of_the_mean_size": 109.9, "mean_absolute_difference_in_changes_between_members_as_percent_of_their_mean_size": 120.6}, "r²SCAN with spin–orbit coupling against r²SCAN": {"on_each_member's_sign": {"agree": 5, "disagree": 0}, "on_each_pair's_order": {"agree": 9, "disagree": 1}, "mean_difference": 8.69, "mean_absolute_difference_as_percent_of_the_mean_size": 19.1, "mean_absolute_difference_in_changes_between_members_as_percent_of_their_mean_size": 20.3}}}, {"quantity": "the transverse magnetoresistance at 295 K, in 10 T and for a path of 10 nm, in %", "methods_and_checks": ["Plane-wave PAW DFT, on perfect crystals at zero pressure, some of which may really be disordered, or stable only at another pressure or temperature. The main method is r²SCAN. Every method takes the main one's 0 K lattice. The transport is semiclassical, and the scattering isn't calculated: all states are assumed to have equal paths. It's a mean over three axes at right angles, and has no lab check."], "members": [{"member": "LaTe (Fm-3m)", "note": "Dispersion may matter to its structure, and was left out, so any weakly bound layers or chains may lie too far apart.", "r²SCAN": 0.54, "PBEsol": 0.45, "LAK": 0.64, "HSE06": 0.69, "r²SCAN with spin–orbit coupling": 0.46}, {"member": "La3Te4 (I-43d)", "note": "Dispersion may matter to its structure, and was left out, so any weakly bound layers or chains may lie too far apart. In HSE06 the program warned of a possible lower state, with a gap or unpaired spins, though true metals can get that warning too. None was searched for.", "r²SCAN": 0.7, "PBEsol": 0.89, "LAK": 0.6, "HSE06": 0.57, "r²SCAN with spin–orbit coupling": 0.71}, {"member": "LaTe2 (Pma2)", "note": "Dispersion may matter to its structure, and was left out, so any weakly bound layers or chains may lie too far apart. In r²SCAN, LAK, HSE06 and r²SCAN with spin–orbit coupling its Fermi surface is small, so a slight shift of its bands or slight doping could change these values greatly.", "r²SCAN": 8.0, "PBEsol": 4.8, "LAK": 8.3, "HSE06": 8.4, "r²SCAN with spin–orbit coupling": 7.2}, {"member": "La2Te5 (Cmcm)", "note": "Dispersion may matter to its structure, and was left out, so any weakly bound layers or chains may lie too far apart. In HSE06 the program warned of a possible lower state, with a gap or unpaired spins, though true metals can get that warning too. None was searched for.", "r²SCAN": 3.4, "PBEsol": 3.4, "LAK": 3.4, "HSE06": 3.4, "r²SCAN with spin–orbit coupling": 2.8}, {"member": "LaTe3 (Cmcm)", "note": "Dispersion may matter to its structure, and was left out, so any weakly bound layers or chains may lie too far apart. In HSE06 the program warned of a possible lower state, with a gap or unpaired spins, though true metals can get that warning too. None was searched for.", "r²SCAN": 2.3, "PBEsol": 1.8, "LAK": 2.3, "HSE06": 2.4, "r²SCAN with spin–orbit coupling": 1.3}], "agreement": {"margin": 0.01, "all methods": {"on_each_member's_sign": {"agree": 5, "disagree": 0}, "on_each_pair's_order": {"agree": 9, "disagree": 1}}, "PBEsol against r²SCAN": {"on_each_member's_sign": {"agree": 5, "disagree": 0}, "on_each_pair's_order": {"agree": 10, "disagree": 0}, "mean_difference": -0.72, "mean_absolute_difference_as_percent_of_the_mean_size": 26.6, "mean_absolute_difference_in_changes_between_members_as_percent_of_their_mean_size": 41.3}, "LAK against r²SCAN": {"on_each_member's_sign": {"agree": 5, "disagree": 0}, "on_each_pair's_order": {"agree": 9, "disagree": 1}, "mean_difference": 0.06, "mean_absolute_difference_as_percent_of_the_mean_size": 3.3, "mean_absolute_difference_in_changes_between_members_as_percent_of_their_mean_size": 5.1}, "HSE06 against r²SCAN": {"on_each_member's_sign": {"agree": 5, "disagree": 0}, "on_each_pair's_order": {"agree": 9, "disagree": 1}, "mean_difference": 0.104, "mean_absolute_difference_as_percent_of_the_mean_size": 5.2, "mean_absolute_difference_in_changes_between_members_as_percent_of_their_mean_size": 6.9}, "r²SCAN with spin–orbit coupling against r²SCAN": {"on_each_member's_sign": {"agree": 5, "disagree": 0}, "on_each_pair's_order": {"agree": 10, "disagree": 0}, "mean_difference": -0.494, "mean_absolute_difference_as_percent_of_the_mean_size": 16.7, "mean_absolute_difference_in_changes_between_members_as_percent_of_their_mean_size": 15.6}}}]}